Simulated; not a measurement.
{"material": "amorphous SiO₂/largely crystalline HfO₂ with an oxide layer of 75% Sc and 25% La", "family": "dipole layers between amorphous silica and largely crystalline hafnia", "design": {"dopant": "La", "codopant": "Sc", "share": 75}, "added_cations_1e14_per_cm2": {"La": 1.81, "Sc": 5.44}, "method": "Learned potentials made this structure. NEP89 quenched the two films, and PET-MAD relaxed them, and then, with every mass set to 25 u, melted the middle of the stack at 5000 K, held it at 3200 K for 4.5 ps, cooled it to 1400 K in 9 ps and then to 100 K, and relaxed it. r²SCAN at 500 eV (PAW, Γ point, dipole correction) then relaxed it for up to 12 steps, towards 0.12 eV/Å. Atoms tagged 0 stayed where the potentials put them, and those tagged 2 moved as one body. The undoped stacks' and crystalline oxides' values were calculated beforehand in the DFT code, with the same PAW files. A threshold shift is the vacuum step of a blank, which is the same stack with a layer of HfO₂, less this stack's.", "check_against_measurements": "This method missed its check: for six elements, differences between mean shifts were 0.32 V off, where 0.25 was allowed and predicting no change gives 0.44. That supports a large change's direction, and not its size. The other quantities are unchecked. Measured with Sc alone, in other stacks: −0.05 V for a whole film of its oxide, with fixed charge taken out (Adachi et al., ECS Transactions 11(4), 157, 2007).", "limits": "There is no silicon channel, gate metal or fixed charge, and the layer was put at the interface by hand. The potentials have no explicit long-range electrostatics. PET-MAD's energies favour large dipoles more than r²SCAN's do, so it probably exaggerates differences between layers. The slab's free faces can set its gap. The melt's height is fixed by an assumed volume for each oxide, which the added thickness mostly repeats.", "note": "This is one small glass. Its step scatters from glass to glass by 0.6 to 1.2 V, depending on the layer, so only the mean of many is a prediction. A state's shares are as the DFT code divides it among the atoms, and another division would give other shares.", "zero_of_the_shifts": "The blank only adds HfO₂ to HfO₂, which should shift nothing, yet its vacuum step lies 0.26 ± 0.05 V from that of the stack with no layer, for an unknown cause. So the zero of these shifts is unsure by about that much, and those from the blank were mostly more negative than the measured ones.", "threshold_shift_of_all_cells_V": {"mean": -0.344, "standard_error": 0.061, "cells": 128, "mean_from_the_stack_with_no_layer": -0.079}, "r2SCAN": {"vacuum_step_hafnia_less_silica_eV": -1.52, "slab_gap_eV": 4.381, "highest_filled_state_shares": {"O": 0.92, "Si": 0.01, "Hf": 0.01, "La": 0.04, "Sc": 0.01}, "lowest_empty_state_shares": {"O": 0.4, "Si": 0.0, "Hf": 0.59, "La": 0.0, "Sc": 0.01}, "threshold_shift_V": -0.341, "largest_force_left_eV_per_angstrom": 0.479, "dopants": {"La": {"effective_coordination_number": 4.34, "oxygen_bond_angstrom": 2.373, "share_of_its_oxygens_on_Si": 0.56, "share_of_its_oxygens_on_Hf": 0.44}, "Sc": {"effective_coordination_number": 4.57, "oxygen_bond_angstrom": 2.048, "share_of_its_oxygens_on_Si": 0.58, "share_of_its_oxygens_on_Hf": 0.38}}, "Si_O_Si_bridges": 41, "oxygens_on_one_Si": 14, "O_O_bonds": 0}, "structure_from_the_learned_potentials": {"cell_angstrom": [10.5, 10.5, 29.0], "elements": "O O O O Si O Si O O O O O Si O O Si Si Si O Si Si O O O Si O Si O O Si O O O Si O O O O O Si Si O O Si O O O O O Si Si O O O O O O Si Si O Si O O O Si Si O O Si O O Si O Hf Hf O O O O O O O O O O O O Hf O O Hf Hf O O O Hf Hf O O Hf O Hf Hf O Hf Hf Hf Hf O O Hf O Hf O O O O O O O O O O Hf O O O O Hf Hf Hf Hf O O O O Hf O Hf O O Hf O O La Sc O Sc O O O Sc Sc Sc O La O O O O Sc O O O", "tags": "01001111001000010100011011110001001000001110110010001011111100011010110121211222221112211222122211121112112111222212111121112122211212222221211111111111111111111111", "positions_angstrom": [[7.958, 3.794, 7.693], [6.015, 8.452, 10.104], [5.118, 6.359, 5.393], [9.864, 5.05, 6.142], [2.885, 9.719, 9.621], [0.909, 2.916, 9.906], [4.561, 4.409, 10.16], [6.668, 6.594, 15.15], [9.252, 0.925, 7.845], [0.346, 1.408, 5.712], [8.705, 8.1, 16.175], [6.62, 9.999, 7.707], [1.799, 3.466, 8.656], [5.679, 4.941, 7.482], [5.818, 0.955, 5.534], [9.438, 7.932, 12.138], [1.825, 1.175, 6.389], [1.935, 8.5, 12.382], [1.164, 7.209, 6.6], [4.845, 2.131, 6.085], [5.746, 4.946, 5.849], [5.993, 3.689, 9.732], [10.036, 10.26, 15.167], [1.703, 10.051, 6.395], [1.021, 1.41, 10.563], [2.75, 8.914, 11.038], [6.236, 6.849, 10.389], [6.652, 6.524, 11.897], [5.318, 7.782, 7.723], [0.31, 5.913, 7.174], [3.46, 8.271, 6.048], [1.131, 1.465, 12.16], [8.858, 8.914, 8.874], [5.643, 9.071, 8.656], [4.33, 4.036, 11.727], [2.117, 8.838, 8.474], [7.311, 4.863, 5.385], [4.976, 3.59, 5.333], [1.847, 2.175, 7.677], [2.095, 8.552, 6.875], [8.918, 7.337, 9.289], [8.189, 8.966, 12.093], [7.767, 0.365, 10.278], [9.296, 1.217, 6.215], [9.345, 6.875, 13.347], [3.28, 3.918, 9.272], [4.357, 10.012, 8.974], [9.771, 6.56, 8.2], [7.491, 6.566, 9.366], [6.4, 3.652, 8.166], [5.002, 7.804, 6.123], [8.697, 2.614, 5.639], [9.629, 7.168, 10.731], [8.28, 0.032, 5.666], [10.317, 0.401, 10.088], [6.271, 0.272, 12.623], [4.636, 2.195, 13.631], [9.0, 0.028, 9.218], [5.604, 0.841, 14.005], [6.439, 4.059, 13.507], [6.719, 10.214, 6.07], [3.318, 1.574, 5.811], [5.481, 2.404, 7.595], [8.854, 0.901, 12.698], [7.75, 0.047, 11.914], [8.514, 4.124, 6.197], [2.336, 0.702, 9.908], [6.064, 8.851, 5.445], [9.973, 9.054, 16.175], [4.88, 6.001, 10.04], [1.253, 4.799, 7.907], [4.853, 3.786, 13.219], [6.374, 2.46, 21.843], [8.857, 9.524, 19.524], [7.839, 2.458, 23.236], [2.454, 4.237, 19.677], [10.124, 9.597, 17.794], [1.121, 5.96, 21.846], [1.121, 9.465, 21.843], [1.124, 2.464, 21.853], [9.097, 9.474, 21.645], [3.885, 7.714, 23.602], [7.714, 0.767, 19.796], [10.256, 2.437, 17.967], [3.941, 4.626, 14.318], [6.691, 4.206, 23.665], [3.848, 9.475, 21.647], [1.132, 0.749, 18.099], [4.544, 10.474, 14.87], [3.883, 4.212, 23.613], [5.261, 7.709, 22.137], [7.844, 5.957, 23.235], [7.742, 7.716, 19.788], [1.446, 7.713, 23.655], [9.099, 2.461, 21.654], [5.255, 0.711, 22.135], [6.204, 4.126, 18.288], [6.72, 1.374, 15.047], [5.019, 7.719, 20.0], [0.005, 0.713, 22.138], [5.012, 0.709, 19.999], [6.249, 7.802, 18.427], [3.571, 9.453, 19.542], [6.696, 7.708, 23.661], [3.555, 5.964, 19.508], [6.251, 0.712, 18.382], [7.844, 9.462, 23.232], [3.565, 2.471, 19.576], [10.251, 0.652, 19.912], [10.241, 4.247, 19.93], [2.593, 5.96, 23.232], [6.371, 9.46, 21.847], [2.592, 2.462, 23.24], [9.131, 4.212, 23.609], [4.925, 9.464, 18.019], [1.44, 0.71, 23.664], [2.473, 0.712, 19.687], [2.256, 2.5, 17.991], [2.49, 7.683, 19.832], [10.029, 5.902, 17.829], [9.13, 0.71, 23.61], [10.249, 7.744, 19.88], [4.972, 4.217, 19.927], [8.855, 5.913, 19.543], [6.688, 0.711, 23.661], [4.855, 2.35, 17.995], [3.882, 0.713, 23.609], [1.443, 4.214, 23.667], [0.008, 7.713, 22.133], [8.918, 2.465, 19.476], [1.059, 7.678, 18.294], [0.007, 4.21, 22.141], [2.02, 0.635, 16.219], [9.098, 5.963, 21.649], [9.136, 7.714, 23.602], [3.851, 5.958, 21.649], [2.592, 9.465, 23.23], [3.848, 2.465, 21.655], [5.256, 4.207, 22.14], [2.119, 6.025, 17.972], [6.372, 5.956, 21.85], [1.026, 4.196, 18.088], [3.48, 7.353, 15.506], [7.414, 2.439, 17.89], [3.276, 2.5, 15.821], [7.298, 3.233, 15.225], [7.368, 5.986, 17.974], [2.985, 9.392, 15.492], [2.182, 9.351, 18.024], [0.808, 8.043, 16.152], [7.73, 4.19, 19.696], [4.913, 5.967, 15.701], [8.457, 6.201, 16.268], [7.544, 5.878, 13.477], [0.282, 8.908, 12.248], [1.622, 6.139, 14.745], [5.862, 4.138, 16.287], [4.888, 6.105, 17.909], [1.6, 4.158, 16.112], [2.033, 6.949, 12.714], [0.093, 0.267, 13.317], [8.662, 4.678, 15.023], [2.175, 9.462, 13.679], [7.38, 9.516, 18.063]]}, "structure_after_r2SCAN": {"cell_angstrom": [10.5, 10.5, 29.0], "elements": "O O O O Si O Si O O O O O Si O O Si Si Si O Si Si O O O Si O Si O O Si O O O Si O O O O O Si Si O O Si O O O O O Si Si O O O O O O Si Si O Si O O O Si Si O O Si O O Si O Hf Hf O O O O O O O O O O O O Hf O O Hf Hf O O O Hf Hf O O Hf O Hf Hf O Hf Hf Hf Hf O O Hf O Hf O O O O O O O O O O Hf O O O O Hf Hf Hf Hf O O O O Hf O Hf O O Hf O O La Sc O Sc O O O Sc Sc Sc O La O O O O Sc O O O", "tags": "01001111001000010100011011110001001000001110110010001011111100011010110121211222221112211222122211121112112111222212111121112122211212222221211111111111111111111111", "positions_angstrom": [[7.958, 3.794, 7.693], [6.031, 8.451, 10.096], [5.118, 6.359, 5.393], [9.864, 5.05, 6.142], [2.906, 9.718, 9.586], [0.934, 2.928, 9.933], [4.554, 4.384, 10.091], [6.951, 6.446, 14.594], [9.252, 0.925, 7.845], [0.346, 1.408, 5.712], [8.831, 7.904, 15.978], [6.62, 9.999, 7.707], [1.799, 3.466, 8.656], [5.679, 4.941, 7.482], [5.818, 0.955, 5.534], [9.527, 7.871, 12.049], [1.825, 1.175, 6.389], [2.027, 8.285, 12.113], [1.164, 7.209, 6.6], [4.845, 2.131, 6.085], [5.746, 4.946, 5.849], [6.026, 3.714, 9.723], [9.84, 10.016, 14.677], [1.703, 10.051, 6.395], [1.035, 1.426, 10.578], [2.965, 8.855, 10.937], [6.197, 6.823, 10.254], [6.742, 6.44, 11.694], [5.318, 7.782, 7.723], [0.31, 5.913, 7.174], [3.46, 8.271, 6.048], [1.161, 1.425, 12.19], [8.858, 8.914, 8.874], [5.643, 9.071, 8.656], [4.312, 3.853, 11.598], [2.117, 8.838, 8.474], [7.311, 4.863, 5.385], [4.976, 3.59, 5.333], [1.847, 2.175, 7.677], [2.095, 8.552, 6.875], [8.812, 7.314, 9.204], [8.53, 9.17, 12.176], [7.726, 0.343, 10.26], [9.296, 1.217, 6.215], [9.509, 6.841, 13.282], [3.297, 3.89, 9.192], [4.357, 10.012, 8.974], [9.771, 6.56, 8.2], [7.372, 6.581, 9.121], [6.4, 3.652, 8.166], [5.002, 7.804, 6.123], [8.697, 2.614, 5.639], [9.336, 7.011, 10.703], [8.28, 0.032, 5.666], [10.251, 0.46, 10.18], [6.299, 0.076, 12.65], [4.844, 2.078, 13.484], [8.984, 0.033, 9.218], [5.599, 0.674, 13.998], [6.657, 3.817, 13.075], [6.719, 10.214, 6.07], [3.318, 1.574, 5.811], [5.481, 2.404, 7.595], [8.703, 1.193, 12.652], [7.752, 0.127, 11.905], [8.514, 4.124, 6.197], [2.293, 0.668, 9.899], [6.064, 8.851, 5.445], [10.042, 8.906, 15.775], [4.814, 5.987, 9.996], [1.253, 4.799, 7.907], [5.059, 3.639, 13.002], [6.642, 2.394, 21.214], [9.021, 9.53, 18.947], [8.106, 2.391, 22.607], [2.73, 4.108, 19.048], [10.331, 9.544, 17.31], [1.388, 5.894, 21.217], [1.389, 9.398, 21.214], [1.391, 2.397, 21.224], [9.364, 9.407, 21.016], [4.153, 7.648, 22.973], [7.932, 0.796, 19.053], [10.54, 2.357, 17.422], [4.136, 4.489, 14.062], [6.959, 4.14, 23.036], [4.116, 9.408, 21.018], [1.318, 0.669, 17.616], [4.347, 10.453, 14.654], [4.151, 4.146, 22.984], [5.529, 7.642, 21.507], [8.111, 5.891, 22.606], [8.006, 7.689, 19.184], [1.714, 7.647, 23.026], [9.367, 2.395, 21.025], [5.523, 0.644, 21.506], [6.474, 4.083, 17.708], [6.667, 1.022, 15.184], [5.314, 7.665, 19.351], [0.273, 0.647, 21.509], [5.274, 0.604, 19.291], [6.569, 7.756, 17.771], [3.902, 9.39, 18.898], [6.964, 7.642, 23.032], [3.832, 5.856, 18.894], [6.5, 0.707, 17.501], [8.111, 9.396, 22.603], [3.874, 2.369, 18.9], [10.477, 0.602, 19.349], [10.518, 4.191, 19.326], [2.861, 5.894, 22.603], [6.638, 9.393, 21.217], [2.86, 2.395, 22.611], [9.399, 4.146, 22.98], [5.17, 9.357, 17.316], [1.707, 0.644, 23.035], [2.743, 0.635, 19.085], [2.568, 2.377, 17.25], [2.783, 7.596, 19.226], [10.3, 5.796, 17.255], [9.398, 0.644, 22.981], [10.511, 7.621, 19.32], [5.228, 4.182, 19.36], [9.108, 5.871, 18.937], [6.956, 0.644, 23.032], [5.22, 2.399, 17.431], [4.149, 0.647, 22.98], [1.71, 4.148, 23.038], [0.276, 7.647, 21.504], [9.15, 2.43, 18.868], [1.316, 7.555, 17.783], [0.275, 4.144, 21.512], [1.688, 0.405, 15.643], [9.366, 5.897, 21.02], [9.403, 7.648, 22.973], [4.118, 5.892, 21.02], [2.86, 9.399, 22.601], [4.116, 2.399, 21.025], [5.523, 4.14, 21.511], [2.375, 5.908, 17.363], [6.64, 5.89, 21.221], [1.269, 4.089, 17.548], [3.671, 7.227, 15.097], [7.81, 2.476, 17.137], [2.651, 2.213, 14.777], [7.632, 2.933, 14.926], [7.638, 5.918, 17.434], [2.978, 9.14, 15.274], [2.44, 9.254, 17.432], [0.924, 7.972, 15.691], [7.988, 4.118, 19.126], [5.167, 5.868, 15.199], [8.688, 6.002, 15.687], [7.793, 5.546, 13.029], [0.423, 8.726, 11.81], [1.768, 6.061, 14.354], [6.342, 4.142, 15.72], [5.163, 5.967, 17.321], [1.441, 4.065, 15.484], [2.076, 6.7, 12.237], [-0.127, 0.046, 12.904], [8.894, 4.385, 14.512], [2.144, 9.12, 13.479], [7.607, 9.491, 17.469]]}, "run_times": ["melt and quench of 2 cells with the learned potential PET-MAD, 64 runs (164 atoms): 1,986 to 5,424 s each on 4 vCPUs (AMD EPYC, Intel Xeon).", "r²SCAN relaxation, 128 runs (164 atoms): 110 to 802 s each on 16 vCPUs (AMD EPYC, Intel Xeon).", "HSE06 single point, 4 runs (164 atoms): 373 to 626 s each on 16 vCPUs (AMD EPYC, Intel Xeon)."]}